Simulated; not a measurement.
{"formula": "Y2PdZn", "space_group": "P4/mmm", "property": "optical response and colour of a metal", "method": {"name": "r²SCAN", "program": "dft", "known_error": "In our tests on 21 metals, its reflectance near 633 nm missed the measured one by 4 percentage points in the median, but by 19 to 28 in copper, TiN and AuAl₂, and in an earlier test by 38 in VN."}, "notes": ["The spectrum is that of independent particles, without local fields or spin–orbit coupling. The free electrons' damping isn't calculated, but taken as 0.1 eV. The transitions between bands are smeared by 0.1 eV, and their lifetimes, which would smooth peaks and dips, are left out.", "A reflectance is a flat surface's at normal incidence, and the colour is that of its mirror reflection in daylight. They and ε are means over polarisations. The film is free-standing and has that mean ε, and the sunlight is AM1.5G. The sphere is far smaller than the wavelength, and a value for a range is a mean over photon energy.", "The lowest plasmon is taken as the first energy at which ε₁ rises through zero with an ε₂ under 2, or under 5 if that zero is sharp. The strongest peak of energy loss can lie far higher. Over 8 eV ε₁ often grazes zero, so the plasmon can be many eV wide, and another zero could have counted. Its energy hasn't been tested against measurement."], "caution": "The crystal's structure or ground state is in some doubt; see the notes after the results.", "values": {"unscreened_plasma_energy_of_free_electrons_eV": 4.47, "least_unscreened_plasma_energy_over_polarisations_eV": 4.2, "polarisation_of_plasmon_and_onset": "none, as they are those of the mean ε", "lowest_plasmon_eV": 11.98, "interband_onset_eV": null, "reflectance_percent": {"450 nm": 36, "550 nm": 45, "633 nm": 58, "650 nm": 59}, "permittivity_at_633_nm": {"ε1": -5.8, "ε2": 9.6}, "interband_ε2": {"0.5 eV": 56, "0.75 eV": 46, "1 eV": 31, "1.25 eV": 24, "1.5 eV": 15, "2 eV": 8.9, "3 eV": 7.7, "5 eV": 8.5}, "plasmonic_quality_−ε1/ε2_at_633_nm": 0.61, "colour_CIELAB": {"L*": 74, "a*": 7, "b*": 11, "C*": 13}, "sunlight_absorbed_by_an_opaque_piece_percent": 41, "daylight_through_a_10_nm_film_percent": 45, "width_of_hyperbolic_range_eV": 0.0, "absorption_of_a_small_sphere_in_water_um2_per_um3": {"400 to 700 nm": 27, "700 to 1350 nm": 6.3}, "mean_interband_ε2_from_800_to_2500_nm": 33}, "structure": {"cell": {"a": 3.54, "c": 7.015}, "sites": [["Y", "2g", 0, 0, 0.2446], ["Pd", "1c", 0.5, 0.5, 0], ["Zn", "1d", 0.5, 0.5, 0.5]], "relaxed_in": "r²SCAN", "starting_structure": "a calculated one from the Alexandria database"}, "ground_state": {"method": "r²SCAN", "program": "dft", "energy_above_hull_meV_per_atom": 11, "magnetic_order": "none"}, "notes_on_the_results": {"notes": ["The free electrons' plasma energy is 4.47 eV (4.6 across c and 4.2 along c). The mean ε₁ first rises through zero at 2.53 eV, but with an ε₂ of 8.0 that is too damped to count as a plasmon. The lowest zero that is sharp, or has little loss, is the plasmon at 11.98 eV.", "Up to 8 eV, the mean ε₂ of the transitions between bands has a local peak of 11 at 4.4 eV. It is already over 1 at 0.3 eV, the lowest energy that is looked at, so no onset is given. A clear window, in which it stays under 1 just above the plasmon, is looked for only where the plasmon lies under 5 eV.", "The absorption of a small sphere of it in water has no strong, clear peak between 0.5 and 5 eV, but rises to 61 μm² per μm³ by 5 eV. The sphere's plasmon needs ε₁ near −3.5 and a small ε₂.", "From 2.46 eV to 2.82 eV, ε₁ is negative for one polarisation and positive for another, and that is the widest of several such stretches. But to count as hyperbolic it has to be larger in size than ε₂ in both, and no such range is 0.05 eV wide. Within that stretch it comes nearest at 2.58 eV, where ε is 0.46 + 8.0i across c and −0.47 + 8.1i along c.", "The remaining notes are on the crystal's structure and ground state.", "Learned potentials relaxed some other structures of this formula and put them higher, and DFT didn't calculate them, so one may still be lower."]}, "run_times": {"this_property": ["r²SCAN single point with independent-particle optics (4 atoms, 648 k-points, 324-point k-mesh for the optics, 69 bands, k·p interpolation between the k-points): 35 s on 4 vCPUs (AMD EPYC)."]}}